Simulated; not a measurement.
{"formula": "CdAlSbS", "space_group": "R3m", "property": "point defect", "of": {"defect": "Sb vacancy"}, "method": {"name": "HSE06 supercell at one k-point, with the atoms held where r²SCAN+rVV10 left them after a search in PBEsol, and corrected for its size", "program": "VASP 6.6.1, with our DFT code for the band gap and the permittivities, and pydefect 0.10.1 for the correction", "known_error": "Seven anion vacancies' levels were 0.5 eV from measured ones on average."}, "notes": ["Charges from +3 to +1 were calculated, in a supercell of 48 atoms whose images lie 11.2 Å apart. There, at one mean-value k-point, away from Γ, VASP relaxed seven defect structures with PBEsol, and then, with r²SCAN+rVV10, the best at each charge that the defect held. A relaxation stops, often at its first step in the second functional, once it is predicted to gain under 4 meV more in the first or 8 meV in the second, and that gain is counted. One that runs out of steps may have up to 50 meV left. The size correction (after Kumagai and Oba) uses a static permittivity of 10.4 to 10.7 by axis.", "The remaining notes are on the crystal's structure and ground state.", "Without spin–orbit coupling, a narrow gap in r²SCAN+rVV10 of a compound of Sb, Te, Hg or Tl can be too wide as well as too narrow.", "With spin–orbit coupling a gap in r²SCAN+rVV10 is usually too narrow, so it needn't be nearer the real one than the gap without."], "caution": "Some of these results are doubtful; see the notes after them.", "structure": {"cell": {"a": 4.267, "c": 20.548}, "sites": [["Cd", "3a", 0, 0, 0], ["Al", "3a", 0, 0, 0.4883], ["Sb", "3a", 0, 0, 0.8657], ["S", "3a", 0, 0, 0.3769]], "relaxed_in": "r²SCAN+rVV10", "starting_structure": "a calculated one, made by putting other elements into a structure from the Materials Project or the Crystallography Open Database and relaxing it with the learned potential PET-OMat"}, "values": {"host_band_gap_eV": 1.05, "stable_charges": null, "transition_levels": [{"charges": "+3/+1", "above_valence_band_eV": null, "below_conduction_band_eV": null}, {"charges": "+1/0", "above_valence_band_eV": null, "below_conduction_band_eV": null}]}, "ground_state": {"method": "r²SCAN+rVV10", "program": "our DFT code", "energy_above_hull_meV_per_atom": 36, "magnetic_order": "none"}, "notes_on_the_results": {"notes": ["VASP then ran HSE06 on three of the defect's structures and on the perfect cell, with the atoms held. Those are the states that were stable in r²SCAN or might become so, and the hybrid hasn't tested any other charge. The valence-band top is the perfect cell's highest level, moved by r²SCAN's step from its k-point to the true top, and the gap of 1.0 eV is HSE06's by our DFT code. These values leave out spin–orbit coupling, which narrows the ground state's gap by 0.20 eV.", "The study in r²SCAN has these doubts. A separate search, for the crystal's doping limits, found this defect lower, with a formation energy at the valence-band top of 4.38 eV at a charge of −1 and 5.50 eV at −2. So which charges are stable isn't settled, nor is any level or energy that this undercuts. With the Fermi level at the conduction-band bottom, S on Sb's site and a distant vacancy of S together cost 1.3 eV less, so there this vacancy may turn into such a pair. The hybrid ran only on its structures, so a level beside a charge of +1, 0, −1 and −2 isn't settled here either.", "As the Fermi level rises through the gap, the defect's charge seems to go from +3 to +1, then 0. (+3/+1) isn't settled, and came out 0.12 eV above the valence-band top and 0.92 eV below the conduction-band bottom. It takes more than one electron at once (negative U), and there the charge +2 lies 0.38 eV higher. (+1/0) is shallow: no supercell had that charge, and a hydrogen-like model with a calculated band mass of 0.18 free-electron masses binds it by roughly 0.022 eV. No negative state was found to be stable in the gap.", "Counting from the valence-band top, the study from r²SCAN+rVV10's energies, in the same gap, has (+1/0) shallow, about 0.022 eV from the conduction-band bottom by a hydrogen-like model. Not all of that study's levels are settled.", "At a charge of +3, its 3 nearest Al (at first 2.62 Å away) move about 0.5 Å outwards, and its nearest Cd (at first 2.76 Å away) moves about 0.75 Å outwards. At a charge of +1, its 3 nearest Al (at first 2.62 Å away) move by up to 0.5 Å outwards and 0.5 Å inwards, and its nearest Cd (at first 2.76 Å away) moves about 0.8 Å outwards.", "No run was made at a charge of 0, so a deeper state there isn't ruled out. No run was made at a negative charge, since the search stops where PBEsol shows no level of the defect's own for more electrons, so such a state isn't ruled out. That near the valence-band top, and at so high a charge, (+3/+1) may not lie in the gap at all, given the error of the correction for the cell's size."]}, "run_times": {"this_property": ["Our DFT code, r²SCAN single point, 2 runs (4 atoms): 5 s (108 k-points) and 8 s (392 k-points) on 4 vCPUs.", "Our DFT code, r²SCAN single point with band energies, 4 runs (4 atoms, 242 k-points): from 4 s (bands at 12 k-points) to 12 s (bands at 150 k-points) on 4 vCPUs, summing to 28 s.", "Our DFT code, HSE06 single point with band energies (4 atoms, 196 k-points, bands at 1 k-point): 20 s on 16 vCPUs (AMD EPYC 9R45).", "Our DFT code, r²SCAN single point with band energies (4 atoms, 196 k-points, bands at 4 k-points): 3 s on 4 vCPUs (Intel Xeon 6975P-C).", "Our DFT code, r²SCAN DFPT Γ-point phonons, permittivity and Born charges with their ground state (4 atoms, 392 k-points, further k-points of its own for the field's response): 3.9 min on 4 vCPUs (Intel Xeon Platinum 8259CL).", "pydefect, finite-size charge corrections, 15 runs: 2 to 3 s each on 4 vCPUs (AMD EPYC), summing to 37 s.", "Its runs, timed or not, include those on the perfect crystal, and the semilocal search for the defect's structures."]}}